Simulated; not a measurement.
{"formula": "Li3PaPu2Se6", "space_group": "C2/m", "property": "Bader charges", "method": {"name": "r²SCAN, with Bader's analysis of the density", "program": "our DFT code", "known_error": "In our tests on over 100 crystals, our DFT code's and VASP's mean charges of an element differed by 0.01 e in the median, and by about 0.3 e at most, in perchlorates, where our DFT code's match a calculation with all the electrons."}, "notes": ["A Bader charge is not an oxidation state: in a salt it's usually smaller, and in an alloy it also counts how the atoms share the space.", "Our own script averages the atoms' charges, and gives any maximum of the density on a bond between two like atoms of a non-metal or metalloid to those atoms.", "Electrons between the atoms, as in an electride, count as an atom's unless the density has a maximum there.", "The values leave out spin–orbit coupling.", "The remaining notes are on the crystal's structure and ground state.", "Few compounds of Pa have been made, so a missing competing phase is likelier than usual.", "A partly filled 5f shell has several states in r²SCAN, and a calculation can end in one that is up to 0.1 eV per atom above the lowest, with another gap and another ranking of the magnetic orders.", "The ground state's moments on protactinium and plutonium are the spins alone, without the orbital moments that spin–orbit coupling brings. The real moments on protactinium and plutonium, and their order, may be quite different, or they may vanish.", "r²SCAN puts the filled 5f levels of protactinium and plutonium too high and the empty ones too low, which can close a gap, and then makes its magnetic order unreliable.", "r²SCAN can give a metal moments that are too large, or that the real one lacks, and can choose the wrong order."], "caution": "The crystal's structure or ground state is in some doubt; see the notes after the results.", "structure": {"cell": {"a": 7.21, "b": 12.587, "c": 6.927, "beta": 110.35}, "sites": [["Li", "2a", 0, 0, 0], ["Li", "4g", 0, 0.3372, 0], ["Pa", "2d", 0, 0.5, 0.5], ["Pu", "4h", 0, 0.1672, 0.5], ["Se", "4i", 0.2574, 0, 0.7534], ["Se", "8j", 0.247, 0.3379, 0.7577]], "relaxed_in": "r²SCAN", "starting_structure": "a calculated one from the Alexandria database"}, "values": {"mean_charges_e": {"Li": 0.91, "Pa": 2.05, "Pu": 1.6, "Se": -1.33}, "mean_basin_volumes_Å3": {"Li": 4.2, "Pa": 21.4, "Pu": 22.1, "Se": 36.1}}, "ground_state": {"method": "r²SCAN", "program": "our DFT code", "energy_above_hull_meV_per_atom": 14, "magnetic_order": "ferromagnetic", "kind_of_order_is_decided_in_this_method": false}, "notes_on_the_results": {"notes": ["The remaining notes are on the crystal's structure and ground state.", "The magnetic order is undecided, since the lowest states are too close to rank with confidence."]}, "run_times": {"this_property": ["Our DFT code, r²SCAN single point with Bader charges (12 atoms, 288 k-points, spin-polarised): 6.9 min on 16 vCPUs (Intel Xeon)."]}}